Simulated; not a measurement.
{"formula": "SrMnInBr5", "space_group": "C2/c", "property": "band gap", "method": {"name": "HSE06, without phonons or spin–orbit coupling", "program": "dft"}, "notes": ["HSE06's band edges were sought on its k-mesh, at points where the ground state's bands lie at or near their edges, and where its own levels pointed to a narrower gap. So a place that symmetry doesn't fix is usually taken from those bands, and is only rough.", "Excitations within a partly filled d shell can absorb light far below this gap.", "HSE06 with spin–orbit coupling isn't set up here for magnets.", "Spin–orbit coupling, which is left out, may change this gap.", "Coordinates of k are in the reciprocal axes of the conventional cell.", "The remaining notes are on the crystal's structure and ground state.", "r²SCAN+U+rVV10 can choose the wrong magnetic order, or give one to a crystal that really has none."], "caution": "The crystal's structure or ground state is in some doubt; see the notes after the results.", "values": {"band_gap_eV": 4.24, "gap_type": "indirect, but nearly direct", "valence_top_at": "Γ", "conduction_bottom_at": "near k = (0.27, 0, −0.33)", "least_direct_gap_eV": 4.26, "least_direct_gap_at": "near k = (0.24, 0, −0.29)", "band_gap_with_spin_orbit_eV": null, "sizes_of_the_largest_moments_within_atomic_spheres_μB": {"Mn": 4.44}}, "structure": {"cell": {"a": 9.407, "b": 12.78, "c": 10.293, "beta": 112.19}, "sites": [["Sr", "4a", 0, 0, 0], ["Mn", "4e", 0, 0.3211, 0.25], ["In", "4e", 0, 0.6494, 0.25], ["Br", "4e", 0, 0.8894, 0.25], ["Br", "8f", 0.1381, 0.2086, 0.1345], ["Br", "8f", 0.1718, 0.4301, 0.4532]], "relaxed_in": "r²SCAN+U+rVV10 (U = 1.7 eV on Mn)", "starting_structure": "a calculated one from the Alexandria database"}, "ground_state": {"method": "r²SCAN+U+rVV10", "program": "dft", "energy_above_hull_meV_per_atom": 89, "band_gap_eV": 3.65, "magnetic_order": "antiferromagnetic", "kind_of_order_is_decided_in_this_method": false}, "notes_on_the_results": {"notes": ["At their nearest, the two edges' k-points lie 0.23 Å⁻¹ apart.", "The remaining notes are on the crystal's structure and ground state.", "The magnetic order is undecided, since the lowest states are too close to rank with confidence.", "The gap depends on the order: in r²SCAN+U+rVV10 and on the same k-points, another state, with a net moment of 5.0 μB per formula unit, has a gap that is 0.06 eV narrower."], "on_the_method": {"known_error": "We have no test on such salts of divalent manganese, and in our tests on ten ionic halides without moments, to which it gave 4 to 6 eV, HSE06 was 1.1 to 2.6 eV narrower than the measured band gap."}}, "run_times": {"this_property": ["HSE06 single point with band energies (16 atoms, 12 k-points, bands at 6 k-points, spin-polarised): 89 s on 16 vCPUs (Intel Xeon)."]}}